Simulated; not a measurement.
{"formula": "Zr4Rh3Ge", "space_group": "Pm", "property": "relaxed structure and formation energy", "method": {"name": "r²SCAN", "program": "dft", "known_error": "On alloys and other crystals with few anions or none in our tests, it missed measured formation enthalpies by 0.05 eV per atom and volumes by 1.5% on average. Its competing phases and elements may have used any of our builds. Put on one zero, their energies agreed within 0.13 meV per atom in nine of ten, but about one magnetic run in fifty ended in another state."}, "notes": ["A learned potential took the relaxation's first steps, and DFT finished it. No distortion of lower symmetry was looked for, except any that an order of spins or orbitals brings, so the crystal may be unstable against one.", "The hull is built from a list of measured and predicted phases of these elements, in the same method. Most of those were relaxed by a learned potential and then loosely by DFT, which in a few left the potential's cell as it was.", "In our tests the cohesive energies of 22 transition metals missed by 0.4 eV per atom on average, and a compound carries its elements' errors in proportion.", "The states at the Fermi level are averaged over about 0.1 eV.", "A label such as Zr1 counts that element's sites, in the structure's order.", "The formation energy is relative to ω-Zr (lower in r²SCAN than its usual form), fcc Rh and diamond Ge.", "Our list of phases has no other structure of this formula, so none was compared."], "structure": {"cell": {"a": 5.47, "b": 4.166, "c": 6.508, "beta": 89.97}, "sites": [["Zr", "1a", 0, 0, 0], ["Zr", "1a", 0.2352, 0, 0.5228], ["Zr", "1b", 0.4972, 0.5, 0.1579], ["Zr", "1b", 0.7124, 0.5, 0.6618], ["Rh", "1a", 0.5317, 0, 0.8895], ["Rh", "1a", 0.7129, 0, 0.3738], ["Rh", "1b", 0.1969, 0.5, 0.7861], ["Ge", "1b", 0.0117, 0.5, 0.295]], "relaxed_in": "r²SCAN", "before_relaxation": {"source": "a calculated one from the Open Quantum Materials Database", "space_group": "Pm", "cell": {"a": 5.499, "b": 4.224, "c": 6.483, "beta": 90.13}, "sites": [["Zr", "1a", 0, 0, 0], ["Zr", "1a", 0.235, 0, 0.5201], ["Zr", "1b", 0.4955, 0.5, 0.1587], ["Zr", "1b", 0.7111, 0.5, 0.6637], ["Rh", "1a", 0.5283, 0, 0.8882], ["Rh", "1a", 0.7131, 0, 0.3747], ["Rh", "1b", 0.1962, 0.5, 0.7853], ["Ge", "1b", 0.01, 0.5, 0.2947]]}}, "values": {"formation_energy_eV_per_atom": -0.825, "energy_above_hull_meV_per_atom": 68, "cohesive_energy_eV_per_atom": 6.2, "band_gap_eV": 0.0, "states_at_fermi_level_per_eV_per_atom": 0.55, "unenhanced_sommerfeld_coefficient_mJ_per_K2_per_mol_of_atoms": 1.3, "density_g_per_cm3": 8.36, "volume_Å3_per_atom": 18.54, "magnetic_order": "none", "dimensions_of_bonding": 3, "is_polar": true, "nearest_neighbours_Å": {"Zr–Rh": 2.66, "Rh–Ge": 2.7}, "neighbours": {"Zr1 and Zr2": "5 Rh at 2.66 to 3.02 Å, 2 Ge at 2.83 Å and 8 Zr at 3.36 to 3.65 Å", "Zr3": "5 Rh (2 at 2.73, 2 at 2.78 and 1 at 2.92 Å), 2 Ge at 2.80 and 2.95 Å and 8 Zr at 3.44 to 3.60 Å", "Zr4": "6 Rh at 2.74 to 2.93 Å, 1 Ge at 2.89 Å and 8 Zr at 3.41 to 3.65 Å", "Rh1 and Rh3": "7 Zr at 2.66 to 3.00 Å and 2 Rh at 2.85 Å", "Rh2": "2 Ge at 2.70 Å and 7 Zr at 2.78 to 3.02 Å", "Ge": "2 Rh at 2.70 Å and 7 Zr at 2.80 to 2.95 Å"}, "lowest_mixture_of_other_formulas": [{"formula": "ZrRh", "space_group": "Pnma", "share_of_atoms": 0.667, "formation_energy_eV_per_atom": -0.871, "structure_is_from": "the Materials Project"}, {"formula": "Zr3Ge2", "space_group": "P4/mbm", "share_of_atoms": 0.208, "formation_energy_eV_per_atom": -0.894, "structure_is_by_analogy": true}, {"formula": "ZrRhGe", "space_group": "Pnma", "share_of_atoms": 0.125, "formation_energy_eV_per_atom": -1.005, "structure_is_from": "the Materials Project"}], "energy_above_that_mixture_meV_per_atom": 68}, "notes_on_the_results": {"notes": ["No lower state came from starting with parallel or opposed spins."]}, "run_times": {"relaxation_and_ground_state": ["The learned potential PET-MAD, first guess at the structure, which DFT may not use (8 atoms): 16 s on 4 vCPUs (Intel Xeon).", "r²SCAN single point, 12 runs (8 atoms): from 12 s (240 k-points, light settings) to 40 s (240 k-points, spin-polarised, light settings) on 4 vCPUs, summing to 6.3 min.", "r²SCAN single point (8 atoms, 588 k-points): 12 s on 16 vCPUs (AMD EPYC).", "r²SCAN relaxation (8 atoms, 240 k-points, 6 steps): 16 s on 16 vCPUs (AMD EPYC).", "r²SCAN single point with band energies (8 atoms, 288 k-points, bands at 396 k-points): 19 s on 16 vCPUs (AMD EPYC).", "Together these used 39 vCPU-minutes."]}}